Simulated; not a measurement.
{"formula": "Zr2TaAl", "space_group": "P4/mmm", "property": "relaxed structure and formation energy", "method": {"name": "r²SCAN", "program": "dft", "known_error": "On alloys and other crystals with few anions or none in our tests, it missed measured formation enthalpies by 0.05 eV per atom and volumes by 1.5% on average. Its competing phases and elements may have used any of our builds. Put on one zero, their energies agreed within 0.13 meV per atom in nine of ten, but about one magnetic run in fifty ended in another state."}, "notes": ["The values with spin–orbit coupling rest on a further run, with no atom moved. All the others leave it out.", "The hull is built from a list of measured and predicted phases of these elements, in the same method. Most of those were relaxed by a learned potential and then loosely by DFT, which in a few left the potential's cell as it was.", "In our tests the cohesive energies of 22 transition metals missed by 0.4 eV per atom on average, and a compound carries its elements' errors in proportion.", "The states at the Fermi level are averaged over about 0.1 eV.", "The formation energy is relative to ω-Zr (lower in r²SCAN than its usual form), bcc Ta and fcc Al.", "Our list of phases has no other structure of this formula, so none was compared."], "values": {"formation_energy_eV_per_atom": -0.18, "energy_above_hull_meV_per_atom": 125, "cohesive_energy_eV_per_atom": 5.91, "band_gap_eV": 0.0, "states_at_fermi_level_per_eV_per_atom": 1.01, "unenhanced_sommerfeld_coefficient_mJ_per_K2_per_mol_of_atoms": 2.39, "density_g_per_cm3": 8.12, "volume_Å3_per_atom": 19.95, "magnetic_order": "none", "formation_energy_with_spin_orbit_eV_per_atom": -0.18, "band_gap_with_spin_orbit_eV": 0.0, "states_at_fermi_level_with_spin_orbit_per_eV_per_atom": 1.0, "dimensions_of_bonding": 3, "is_polar": false, "nearest_neighbours_Å": {"Zr–Ta": 2.96, "Zr–Al": 2.97}, "neighbours": {"Zr": "4 Ta at 2.96 Å, 4 Al at 2.97 Å and 6 Zr (1 at 3.25, 1 at 3.29 and 4 at 3.49 Å)", "Ta": "8 Zr at 2.96 Å, 2 Al at 3.27 Å and 4 Ta at 3.49 Å", "Al": "8 Zr at 2.97 Å and 2 Ta at 3.27 Å"}, "shortest_distances_of_other_pairs_Å": {"Al–Al": 3.49}, "lowest_mixture_of_other_formulas": [{"formula": "Zr3Al", "space_group": "Pm-3m", "share_of_atoms": 0.4, "formation_energy_eV_per_atom": -0.309, "structure_is_from": "the Materials Project"}, {"formula": "Zr4Al3", "space_group": "P6/mmm", "share_of_atoms": 0.35, "formation_energy_eV_per_atom": -0.512, "structure_is_from": "the Materials Project"}, {"formula": "Ta", "space_group": "P-42_1m", "share_of_atoms": 0.25, "formation_energy_eV_per_atom": -0.01, "lies_below_the_elements_reference": true, "structure_is_from": "the Materials Project"}], "energy_above_that_mixture_meV_per_atom": 125}, "structure": {"cell": {"a": 3.495, "c": 6.532}, "sites": [["Zr", "2g", 0, 0, 0.2484], ["Ta", "1c", 0.5, 0.5, 0], ["Al", "1d", 0.5, 0.5, 0.5]], "relaxed_in": "r²SCAN", "before_relaxation": {"source": "a guess, made by putting other elements into a known structure and scaling its cell", "space_group": "P4/mmm", "cell": {"a": 3.459, "c": 6.701}, "sites": [["Zr", "2g", 0, 0, 0.2253], ["Ta", "1c", 0.5, 0.5, 0], ["Al", "1d", 0.5, 0.5, 0.5]]}}, "notes_on_the_results": {"notes": ["DFT reaches this structure both by itself and after a learned potential has taken the relaxation's first steps. No distortion of lower symmetry was looked for, except any that an order of spins or orbitals brings, so the crystal may be unstable against one.", "No lower state came from starting with parallel or opposed spins."]}, "run_times": {"relaxation_and_ground_state": ["The learned potential PET-MAD, first guess at the structure, which DFT may not use (4 atoms): 11 s on 4 vCPUs (Intel Xeon).", "r²SCAN single point, 19 runs: from 5 s (4 atoms, 500 k-points, light settings) to 16 s (8 atoms, 250 k-points, spin-polarised, light settings) on 4 vCPUs (AMD EPYC), summing to 2.9 min.", "r²SCAN relaxation, 2 runs (4 atoms): 8 s (192 k-points, 5 steps) and 11 s (486 k-points, 6 steps) on 4 vCPUs (AMD EPYC).", "r²SCAN relaxation (4 atoms, 2,560 k-points, 7 steps): 11 s on 16 vCPUs (AMD EPYC).", "r²SCAN single point with band energies (4 atoms, 512 k-points, bands at 242 k-points): 8 s on 4 vCPUs (AMD EPYC).", "r²SCAN single point with density of states (4 atoms, 1,728 k-points): 15 s on 4 vCPUs (AMD EPYC).", "r²SCAN+SOC single point with density of states (4 atoms, 1,728 k-points): 10 s on 16 vCPUs (AMD EPYC).", "Together these used 21 vCPU-minutes."]}}